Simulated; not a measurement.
{"material": "amorphous Al₀.₈Y₀.₂O₁.₅ on Ge", "family": "amorphous insulators on silicon, germanium and other cubic channels", "design": {"channel": "Ge", "host": "Al", "guest": "Y", "share": 0.2, "nitrogen": 0}, "what": "one cell of amorphous Al₀.₈Y₀.₂O₁.₅", "formula": "Al37Y9O69", "method": "Quenched from the melt with the learned potential PET-MAD, which also gave the vibrations, and relaxed with its cell in r²SCAN (our DFT code). The gap with vibrations is from one snapshot, so its difference from the gap at rest is noisy. A gap is at Γ. It passes over one filled level for every 20 anions, and up to as many empty ones that are spread over fewer than ten atoms. Our DFT code is version 0.2.0, and VASP is version 6.6.1, in our patched build r10. PET-MAD gives forces in two ways, as the gradient of its energy and by a quicker direct prediction, which needn't agree with it. This cell was quenched with the gradient, and the glasses in the method's own check against measurements with the direct forces. The optical permittivity is from r²SCAN in VASP.", "check_against_measurements": {"summary": "This method failed its check, against internal photoemission from one group on 12 channels and photoemission from seven groups on silicon. Between channels, a change in the insulator's conduction edge over the channel's valence edge was 0.68 eV off (root mean square), where 0.5 was allowed and predicting no change gives 0.70. A change of insulator was 0.69 eV off for electrons, against 0.64, and 0.87 for holes, against 0.92. Without silica, both were about twice as far off as predicting no change. Against internal photoemission, the conduction edges of insulators other than silica lay 0.5 eV too low on silicon, on average, and 0.5 eV too high on germanium. Barriers for holes were 0.7 eV too high on average, and Al₂O₃'s and HfO₂'s on silicon 0.9 to 2.3 eV too high. Nine of the alloy channels weren't compared, SiGe among them. The channel's gap, which the barrier for electrons subtracts, is unchecked, as are the density, the permittivity and the bonds.", "properties": {}}, "caveats": ["By our own rule, a cell is partly crystallised if its cations' strongest Bragg peak is over half a perfect crystal's. Glassy ones have 0.15 to 0.4 of it, and some lie between.", "The hybrid's gaps of these glasses can miss those of real films by about 2 eV either way. Silica's is 9.9 eV against a measured 8.9 (Afanas'ev and Stesmans, 2000)."], "quench_ps": 13.8, "partly_crystallised": false, "density_g_cm3": 3.494, "optical_permittivity_zz": 2.907, "gap_ev": {"r2scan": 4.429, "hse06": 5.496, "dielectric_dependent_pbe0": 7.155, "dielectric_dependent_pbe0_with_vibrations": 6.827}, "cations": {"Al": {"anions_around": 4.514, "median_bond_angstrom": 1.8}, "Y": {"anions_around": 6.556, "median_bond_angstrom": 2.319}}, "largest_force_left_ev_angstrom": 0.034, "structure_from_learned_potential": {"lattice_angstrom": [[11.155, 0.0, 0.0], [0.0, 11.155, 0.0], [0.0, 0.0, 11.155]], "sites_fractional": [["O", 0.5273, 0.8389, 0.733], ["O", 0.2057, 0.2421, 0.7978], ["O", 0.1163, 0.4872, 0.8098], ["O", 0.4722, 0.2484, 0.2088], ["Al", 0.6692, 0.9214, 0.7779], ["Al", 0.4325, 0.131, 0.5555], ["Al", 0.4183, 0.6228, 0.5161], ["Al", 0.8756, 0.4274, 0.5507], ["O", 0.9475, 0.2845, 0.5457], ["Y", 0.1513, 0.5437, 0.6172], ["O", 0.9486, 0.5531, 0.6166], ["Al", 0.5021, 0.1777, 0.0692], ["Y", 0.296, 0.1545, 0.2694], ["O", 0.7463, 0.7901, 0.7124], ["Al", 0.4295, 0.9026, 0.1427], ["Al", 0.7226, 0.7375, 0.4454], ["Al", 0.6623, 0.9718, 0.0115], ["O", 0.9483, 0.6617, 0.2566], ["O", 0.064, 0.9552, 0.5519], ["Al", 0.8461, 0.6588, 0.6973], ["O", 0.6486, 0.1164, 0.0774], ["Al", 0.5532, 0.3992, 0.1737], ["O", 0.483, 0.176, 0.6965], ["Al", 0.9196, 0.1748, 0.9385], ["O", 0.1845, 0.5857, 0.2151], ["O", 0.7672, 0.9434, 0.1783], ["Al", 0.9172, 0.1777, 0.431], ["Y", 0.1835, 0.0869, 0.9392], ["O", 0.4175, 0.2103, 0.9306], ["O", 0.9647, 0.6991, 0.8041], ["O", 0.209, 0.4103, 0.0373], ["O", 0.697, 0.0267, 0.6657], ["O", 0.8859, 0.7628, 0.4797], ["Al", 0.3281, 0.3704, 0.435], ["O", 0.055, 0.1488, 0.3575], ["O", 0.4307, 0.5019, 0.1652], ["O", 0.6334, 0.1904, 0.505], ["O", 0.9456, 0.4947, 0.9964], ["O", 0.2625, 0.3524, 0.2894], ["Al", 0.6432, 0.9074, 0.2818], ["Al", 0.0497, 0.3875, 0.0525], ["Al", 0.2152, 0.3803, 0.8726], ["O", 0.0014, 0.3467, 0.1922], ["Y", 0.9592, 0.8718, 0.9065], ["O", 0.3564, 0.7771, 0.0834], ["O", 0.7678, 0.9187, 0.9102], ["O", 0.5733, 0.8641, 0.085], ["O", 0.3897, 0.0526, 0.1111], ["Al", 0.999, 0.1859, 0.207], ["O", 0.153, 0.8052, 0.2293], ["Al", 0.6577, 0.4947, 0.6855], ["Al", 0.2768, 0.4643, 0.1766], ["Y", 0.1272, 0.2148, 0.6268], ["O", 0.4267, 0.4848, 0.4515], ["O", 0.5745, 0.0204, 0.879], ["O", 0.4978, 0.9985, 0.5016], ["O", 0.8463, 0.0511, 0.4872], ["O", 0.3233, 0.6176, 0.6456], ["Al", 0.9345, 0.9194, 0.4696], ["Al", 0.4083, 0.5969, 0.7941], ["O", 0.6813, 0.5087, 0.1233], ["Al", 0.6088, 0.728, 0.6523], ["O", 0.5667, 0.3388, 0.0231], ["Al", 0.9624, 0.6358, 0.4148], ["O", 0.7367, 0.3881, 0.604], ["O", 0.3457, 0.7199, 0.4034], ["O", 0.7652, 0.5534, 0.789], ["O", 0.7217, 0.6284, 0.5691], ["Al", 0.4481, 0.0944, 0.8238], ["O", 0.1153, 0.6456, 0.4472], ["O", 0.3559, 0.4438, 0.8357], ["O", 0.3297, 0.9947, 0.8106], ["Al", 0.7614, 0.1066, 0.1947], ["Al", 0.3686, 0.859, 0.7368], ["O", 0.1286, 0.0828, 0.1571], ["O", 0.2118, 0.3705, 0.5455], ["Al", 0.8638, 0.8107, 0.2183], ["O", 0.6455, 0.3543, 0.2973], ["O", 0.5992, 0.3805, 0.791], ["O", 0.89, 0.1359, 0.0929], ["O", 0.8066, 0.2577, 0.8695], ["Al", 0.575, 0.2236, 0.3579], ["Al", 0.2144, 0.9671, 0.5196], ["Y", 0.8224, 0.4279, 0.2455], ["Al", 0.4348, 0.8572, 0.4484], ["Al", 0.6731, 0.0334, 0.5053], ["Al", 0.0651, 0.6956, 0.1457], ["O", 0.6939, 0.8926, 0.4369], ["O", 0.1279, 0.6646, 0.9965], ["O", 0.1554, 0.8972, 0.9537], ["Y", 0.7399, 0.4345, 0.9379], ["Al", 0.0299, 0.5881, 0.8953], ["O", 0.2394, 0.9781, 0.3615], ["O", 0.8822, 0.4968, 0.4095], ["Al", 0.4793, 0.3622, 0.8912], ["O", 0.4176, 0.2321, 0.43], ["O", 0.4823, 0.8822, 0.2925], ["O", 0.8437, 0.2136, 0.2933], ["O", 0.9462, 0.7939, 0.0836], ["O", 0.0512, 0.2592, 0.9676], ["Al", 0.2127, 0.6931, 0.33], ["Y", 0.686, 0.2196, 0.6988], ["O", 0.9624, 0.9138, 0.3106], ["O", 0.3255, 0.7374, 0.836], ["O", 0.6402, 0.0798, 0.3065], ["Al", 0.1107, 0.9563, 0.2649], ["O", 0.7199, 0.7452, 0.2813], ["O", 0.2717, 0.1072, 0.5658], ["Al", 0.2466, 0.7721, 0.9701], ["Y", 0.535, 0.6583, 0.0869], ["O", 0.9983, 0.0612, 0.8616], ["O", 0.3204, 0.8678, 0.5831], ["O", 0.5138, 0.5867, 0.9195], ["O", 0.5382, 0.7395, 0.5049], ["O", 0.532, 0.5907, 0.6845]]}, "structure_after_r2scan": {"lattice_angstrom": [[11.034, -0.025, -0.192], [-0.025, 11.166, 0.223], [-0.192, 0.223, 11.203]], "sites_fractional": [["O", 0.5291, 0.8352, 0.7396], ["O", 0.2009, 0.2394, 0.7933], ["O", 0.1097, 0.4867, 0.8124], ["O", 0.4706, 0.2466, 0.2062], ["Al", 0.6708, 0.9193, 0.78], ["Al", 0.4345, 0.1277, 0.5518], ["Al", 0.4188, 0.6259, 0.5239], ["Al", 0.8698, 0.4264, 0.5527], ["O", 0.9419, 0.2838, 0.5512], ["Y", 0.1513, 0.5335, 0.6191], ["O", 0.947, 0.5512, 0.615], ["Al", 0.497, 0.1776, 0.0693], ["Y", 0.2961, 0.1568, 0.2739], ["O", 0.7491, 0.7917, 0.7113], ["Al", 0.4255, 0.9017, 0.1401], ["Al", 0.7178, 0.7386, 0.4464], ["Al", 0.6637, 0.9738, 0.0111], ["O", 0.9449, 0.6605, 0.2571], ["O", 0.0676, 0.9413, 0.5548], ["Al", 0.847, 0.6585, 0.693], ["O", 0.6455, 0.1183, 0.0716], ["Al", 0.554, 0.4003, 0.1678], ["O", 0.4842, 0.1752, 0.6904], ["Al", 0.9255, 0.1809, 0.9419], ["O", 0.1835, 0.5839, 0.2171], ["O", 0.766, 0.9473, 0.1765], ["Al", 0.9147, 0.1796, 0.4363], ["Y", 0.1898, 0.0841, 0.9403], ["O", 0.4159, 0.2058, 0.9244], ["O", 0.9652, 0.7008, 0.7999], ["O", 0.2127, 0.4134, 0.0405], ["O", 0.7023, 0.0263, 0.668], ["O", 0.8859, 0.7582, 0.4793], ["Al", 0.3334, 0.3724, 0.436], ["O", 0.0587, 0.1604, 0.374], ["O", 0.4343, 0.5062, 0.1653], ["O", 0.6485, 0.1893, 0.5007], ["O", 0.9438, 0.495, 0.9982], ["O", 0.2669, 0.3535, 0.2906], ["Al", 0.6433, 0.913, 0.2824], ["Al", 0.053, 0.3893, 0.0561], ["Al", 0.2035, 0.3719, 0.8766], ["O", 0.006, 0.3471, 0.1945], ["Y", 0.9591, 0.8706, 0.9033], ["O", 0.3561, 0.7728, 0.0836], ["O", 0.7661, 0.9116, 0.9156], ["O", 0.5683, 0.8684, 0.0817], ["O", 0.3801, 0.0531, 0.1077], ["Al", 0.9999, 0.1877, 0.2193], ["O", 0.153, 0.8017, 0.228], ["Al", 0.6539, 0.4953, 0.6824], ["Al", 0.2796, 0.4678, 0.1776], ["Y", 0.1305, 0.2114, 0.6175], ["O", 0.4265, 0.491, 0.4579], ["O", 0.5796, 0.0231, 0.8726], ["O", 0.5016, 0.0008, 0.4966], ["O", 0.8528, 0.0467, 0.4903], ["O", 0.3176, 0.62, 0.6466], ["Al", 0.936, 0.9144, 0.4692], ["Al", 0.4033, 0.5953, 0.7939], ["O", 0.6832, 0.5093, 0.1166], ["Al", 0.6091, 0.7306, 0.6555], ["O", 0.56, 0.3396, 0.0216], ["Al", 0.959, 0.6325, 0.4169], ["O", 0.7299, 0.3899, 0.6047], ["O", 0.3436, 0.7234, 0.4071], ["O", 0.7654, 0.5517, 0.786], ["O", 0.7188, 0.6295, 0.5721], ["Al", 0.4482, 0.0946, 0.8196], ["O", 0.1149, 0.6371, 0.4466], ["O", 0.3467, 0.4414, 0.8352], ["O", 0.3305, 0.992, 0.8089], ["Al", 0.7612, 0.1108, 0.191], ["Al", 0.3693, 0.8576, 0.7397], ["O", 0.1249, 0.0855, 0.1692], ["O", 0.2168, 0.3678, 0.5428], ["Al", 0.8622, 0.812, 0.2178], ["O", 0.6496, 0.3548, 0.292], ["O", 0.5943, 0.3789, 0.7882], ["O", 0.8915, 0.1469, 0.0955], ["O", 0.8086, 0.2619, 0.8688], ["Al", 0.5808, 0.2234, 0.3557], ["Al", 0.2155, 0.9629, 0.5201], ["Y", 0.8279, 0.4333, 0.2416], ["Al", 0.4316, 0.8614, 0.4452], ["Al", 0.6807, 0.032, 0.5084], ["Al", 0.0614, 0.6943, 0.1451], ["O", 0.6987, 0.8951, 0.4365], ["O", 0.1221, 0.6656, 0.9978], ["O", 0.1573, 0.8968, 0.9545], ["Y", 0.7364, 0.4342, 0.9358], ["Al", 0.0275, 0.5871, 0.8939], ["O", 0.2424, 0.9723, 0.3638], ["O", 0.8749, 0.4959, 0.4102], ["Al", 0.4742, 0.359, 0.8853], ["O", 0.4251, 0.2356, 0.4296], ["O", 0.4816, 0.886, 0.2906], ["O", 0.8455, 0.2122, 0.2931], ["O", 0.943, 0.7976, 0.0841], ["O", 0.0609, 0.2682, 0.9646], ["Al", 0.2119, 0.6873, 0.3318], ["Y", 0.6879, 0.2185, 0.7006], ["O", 0.965, 0.9128, 0.3115], ["O", 0.3208, 0.7347, 0.8366], ["O", 0.6416, 0.0826, 0.301], ["Al", 0.114, 0.9484, 0.2634], ["O", 0.7166, 0.7491, 0.2828], ["O", 0.2741, 0.1041, 0.5586], ["Al", 0.245, 0.7685, 0.9687], ["Y", 0.5385, 0.6608, 0.0807], ["O", 0.9966, 0.0634, 0.8734], ["O", 0.3272, 0.8678, 0.5847], ["O", 0.5141, 0.5858, 0.9166], ["O", 0.5392, 0.7463, 0.5066], ["O", 0.5273, 0.5926, 0.6824]]}, "run_times": ["r²SCAN and HSE06 on the channel's crystal in our DFT code (8 atoms): 44 s on 16 vCPUs (Intel Xeon).", "melt and quench of the insulator on the channel with PET-MAD, 10 runs (254 atoms): 640 to 1,597 s each on 16 vCPUs (AMD EPYC, Intel Xeon).", "r²SCAN relaxation of the stack in our DFT code, 10 runs (254 atoms): 214 to 675 s each on 16 vCPUs (AMD EPYC).", "melt, quench and vibrations of the glass with PET-MAD, on its energy's gradient, 6 runs (115 atoms): 5,129 to 5,191 s each on 4 vCPUs (AMD EPYC).", "r²SCAN relaxation of the glass in our DFT code, 6 runs (115 atoms): 86 to 581 s each on 16 vCPUs (AMD EPYC, Intel Xeon).", "levels of the glass in our DFT code, once with HSE06 and twice with dielectric-dependent PBE0, 6 runs (115 atoms): 126 to 533 s each on 16 vCPUs (AMD EPYC, Intel Xeon)."]}